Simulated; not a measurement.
{"formula": "RbCuAuBr6", "space_group": "P1", "property": "relaxed structure and formation energy", "method": {"name": "r²SCAN+rVV10", "program": "dft"}, "notes": ["DFT took every step of the relaxation. No distortion of lower symmetry was looked for, except any that an order of spins or orbitals brings, so the crystal may be unstable against one.", "The values with spin–orbit coupling rest on a further run, with no atom moved and the spins started along c. All the others leave it out.", "The hull is built from a list of measured and predicted phases of these elements, in the same method. Most of those were relaxed by a learned potential and then loosely by DFT, which in a few left the potential's cell as it was.", "In our tests the cohesive energies of 22 transition metals missed by 0.4 eV per atom on average, and a compound carries its elements' errors in proportion.", "A label such as Br1 counts that element's sites, in the structure's order.", "The formation energy is relative to bcc Rb, fcc Cu, fcc Au and solid Br₂.", "Our list of phases has no other structure of this formula, so none was compared.", "r²SCAN binds monovalent Cu in halides too weakly against divalent Cu and the metal, by 0.3 to 0.5 eV for each Cu atom in our tests against measurement. So it makes the real CuCl, CuBr and CuI unstable, and halides with less Cu too stable.", "Without a U, the gap in r²SCAN+rVV10 of a compound with moments on an open d shell can be several times too narrow.", "r²SCAN+rVV10 can choose the wrong magnetic order, or give one to a crystal that really has none."], "caution": "Some of these results are doubtful; see the notes after them.", "structure": {"cell": {"a": 5.916, "b": 6.232, "c": 8.279, "alpha": 92.19, "beta": 92.99, "gamma": 111.55}, "sites": [["Rb", "1a", 0, 0, 0], ["Cu", "1a", 0.7678, 0.4524, 0.2468], ["Au", "1a", 0.4311, 0.5251, 0.5676], ["Br", "1a", 0.1793, 0.5972, 0.1874], ["Br", "1a", 0.4299, 0.1937, 0.3866], ["Br", "1a", 0.46, 0.8517, 0.7498], ["Br", "1a", 0.6076, 0.3296, -0.0209], ["Br", "1a", 0.8264, 0.7478, 0.4605], ["Br", "1a", 1.0351, 0.306, 0.6604]], "relaxed_in": "r²SCAN+rVV10", "before_relaxation": {"source": "a calculated one from the Alexandria database", "space_group": "P1", "cell": {"a": 6.392, "b": 6.839, "c": 8.945, "alpha": 94.65, "beta": 94.42, "gamma": 109.22}, "sites": [["Rb", "1a", 0, 0, 0], ["Cu", "1a", 0.6754, 0.4537, 0.3181], ["Au", "1a", 0.3546, 0.5221, 0.6292], ["Br", "1a", 0.0294, 0.6576, 0.2607], ["Br", "1a", 0.3379, 0.246, 0.4203], ["Br", "1a", 0.4159, 0.8027, 0.8375], ["Br", "1a", 0.5868, 0.2131, 0.0961], ["Br", "1a", 0.7072, 0.7209, 0.529], ["Br", "1a", 0.9937, 0.3138, 0.7064]]}}, "values": {"formation_energy_eV_per_atom": -0.639, "energy_above_hull_meV_per_atom": 71, "cohesive_energy_eV_per_atom": 2.6, "band_gap_eV": 0.78, "gap_is_direct": false, "least_direct_gap_eV": 0.96, "density_g_per_cm3": 4.84, "volume_Å3_per_atom": 31.44, "magnetic_order": "ferromagnetic", "kind_of_order_is_decided_in_this_method": false, "net_moment_μB_per_formula_unit": 1.0, "formation_energy_with_spin_orbit_eV_per_atom": -0.639, "band_gap_with_spin_orbit_eV": 0.76, "dimensions_of_bonding": 3, "is_polar": true, "nearest_neighbours_Å": {"Cu–Br": 2.35, "Au–Br": 2.42, "Rb–Br": 3.43}, "neighbours": {"Rb": "10 Br at 3.43 to 4.21 Å and 2 Cu at 3.88 and 4.09 Å [1 more Br at 4.61 Å]", "Cu": "4 Br (2 at 2.35, 1 at 2.42 and 1 at 2.44 Å) [CuBr₄, with angles of 89 to 152°]", "Au": "4 Br at 2.42 to 2.50 Å [AuBr₄ square, angles 86 to 93°]", "Br1": "1 Cu at 2.35 Å and 2 Rb at 3.45 and 3.72 Å", "Br2 and Br5": "1 Cu at 2.42 to 2.44 Å, 1 Au at 2.47 to 2.50 Å (Cu–Br–Au 91 to 92°) and 1 Rb at 3.84 to 4.21 Å", "Br3": "1 Au at 2.44 Å and 2 Rb at 3.51 and 3.85 Å", "Br4": "1 Cu at 2.35 Å and 3 Rb (1 at 3.44, 1 at 3.62 and 1 at 3.96 Å)", "Br6": "1 Au at 2.42 Å and 1 Rb at 3.43 Å"}, "shortest_distances_of_other_pairs_Å": {"Cu–Au": 3.51}, "lowest_mixture_of_other_formulas": [{"formula": "RbAuBr4", "space_group": "P2_1/c", "share_of_atoms": 0.667, "formation_energy_eV_per_atom": -0.855, "structure_is_from": "the Materials Project"}, {"formula": "CuBr2", "space_group": "C2/m", "share_of_atoms": 0.333, "formation_energy_eV_per_atom": -0.422, "structure_is_from": "the Materials Project"}], "energy_above_that_mixture_meV_per_atom": 71}, "notes_on_the_results": {"notes": ["The lowest orders that were compared lie within 1 meV per magnetic atom of each other, so in this method the crystal would order only below about 10 K, if at all, unless other pairs of spins couple more strongly.", "The crystal's relaxation moved far from the starting structure.", "Through its 4 Br, Cu shares an edge with 1 Au. Through its 4 Br, Au shares an edge with 1 Cu. That count leaves out Rb.", "Started from a learned potential's guess instead, DFT relaxes the crystal into another form, which isn't clearly lower.", "The magnetic order is undecided, since the lowest states are too close to rank with confidence.", "The gap depends on the order: in r²SCAN+rVV10 and on the same k-points, another state, with opposed spins and no net moment, has a gap that is 0.06 eV wider.", "The band gap runs from the top of the valence bands at a point near k = (−0.61, 0.35, 0.39) in the majority spin to the bottom of the conduction bands at a point near k = (−0.09, 0.31, 0.01) in the other. The least direct gap within one spin lies at a point near k = (0.03, −0.21, 0.29). Here k is in the reciprocal axes of the conventional cell."], "on_the_method": {"known_error": "On compounds with a large volume per atom in our tests, it missed measured formation enthalpies by 0.06 eV per atom and volumes by 1.7% on average. Its competing phases and elements may have used any of our builds. Put on one zero, their energies agreed within 0.13 meV per atom in nine of ten, but about one magnetic run in fifty ended in another state."}}, "run_times": {"relaxation_and_ground_state": ["The learned potential PET-MAD, first guess at the structure, which DFT may not use (9 atoms): 16 s on 4 vCPUs (Intel Xeon).", "r²SCAN+rVV10 single point, 37 runs (spin-polarised): from 7 s (9 atoms, 30 k-points) to 61 s (18 atoms, 90 k-points) on 16 vCPUs, summing to 12 min.", "r²SCAN+rVV10 single point, 2 runs (9 atoms, light settings): 18 s (72 k-points) and 18 s (75 k-points) on 4 vCPUs (Intel Xeon).", "r²SCAN+rVV10 relaxation, 5 runs (9 atoms, spin-polarised): from 16 s (72 k-points, 2 steps) to 69 s (60 k-points, 14 steps) on 16 vCPUs (Intel Xeon), summing to 3.2 min.", "r²SCAN+rVV10 single point with band energies, 4 runs (9 atoms, spin-polarised): from 11 s (48 k-points, bands at 23 k-points) to 50 s (168 k-points, bands at 269 k-points) on 16 vCPUs, summing to 2.1 min.", "r²SCAN+rVV10+SOC single point with band energies (9 atoms, 48 k-points, bands at 23 k-points): 32 s on 16 vCPUs (Intel Xeon).", "Together these used 4.9 vCPU-hours."]}}